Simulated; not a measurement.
{"molecule": "Mg(thd)2", "what": "The cross section and rate for the ionisation of bis(2,2,6,6-tetramethyl-3,5-heptanedionato)magnesium by electrons, with its polarisability, in the gas", "formula": "C22H38MgO4", "ligands": {"thd": "2,2,6,6-tetramethyl-3,5-heptanedionato"}, "about": "Each species is calculated as one molecule in vacuum, in its lowest form found. Molecules are chosen to fill series, and some have never been made.", "series": ["The ions of MgX2, in the gas"], "method": {"structure": "The lowest form found of the neutral, a singlet, from starts that the learned potential OrbMol-v2 proposed. It was relaxed in ωB97X-D3(BJ), in PySCF.", "cross_section": "The binary-encounter-Bethe (BEB) model of Kim and Rudd (Phys. Rev. A 50, 3954), a formula with no fitted constant, on the binding and kinetic energies of Hartree–Fock orbitals from PySCF 2.15.1. Those are in def2-TZVP. The level with the largest share (99%) of the orbital that ωB97X-D3(BJ)'s ion lacks is moved to ωB97M-V's vertical ionisation energy, as is any that lies above that, and the others keep Hartree–Fock's energies, which are often too deep. The rates depend strongly on those levels, so they're rougher than the peak. It's the total over all the ions that a collision gives, but leaves out excitation followed by autoionisation. Orbitals of like energies are listed together. Atoms beyond Ne have that basis uncontracted, and SBKJC core potentials, after Huo and Kim (Chem. Phys. Lett. 319, 576). Ionisation from those cores is left out.", "dipole_and_polarisability": "ωB97M-V without its VV10 term, in PySCF, with all electrons in x2c-TZVPPall and diffuse functions. The polarisability is the electronic part alone, from the dipole in small static fields."}, "checks_against_measurements": ["On 13 measured peak cross sections of main-group molecules (etchants, CO2 and halides of Si, Ga, Ge and Sn), BEB on Hartree–Fock's levels is off by a mean of 1.54 Å² (20.6%), and it misses the limits that were set beforehand (20% in values, 50% in their differences, and 85% of those with the right sign). Its mean signed error is -9.8%, and its largest is 3.71 Å². Its differences between related molecules are 38% off, and 10 of the 11 that are clearly not zero have the right sign. On those 13, BEB on G₀W₀'s levels is off by 22.7%, and misses the limits too. On 7 more (alcohols, oxides of nitrogen and C2H2), which are too few to judge, the two are off by 12.5% and 20.6%, or 16.1% and 19.5% with a rough value for SiMe4.", "The rates, and the cross sections away from the peak, aren't checked.", "On 16 measured polarisabilities (of hydrides, halides, three metallocenes and OsO4), ωB97M-V is off by a mean of 0.31 Å³ (3.6%), which passes the limit of 6% that was set beforehand, as do its trends. It had no case like this one, so this counts as unchecked."], "vertical_ionisation_energy_eV": {"ωB97M-V": 8.2, "PBE0-D3(BJ)": 8.02, "r²SCAN-D4": 7.67, "B2GP-PLYP-D3(BJ)": 8.25}, "Hartree–Fock_orbitals_[binding_eV,kinetic_eV,electrons]": [[8.9, 37.6, 4, "moved to the ionisation energy"], [10.9, 55.2, 4], [12.2, 48.8, 4], [12.6, 36.9, 14], [12.8, 37.2, 2], [13.7, 38.9, 8], [13.9, 29.6, 6], [14.0, 41.6, 4], [14.1, 32.7, 6], [14.5, 29.5, 4], [14.7, 33.8, 4], [15.1, 32.5, 4], [15.5, 34.0, 8], [15.9, 28.5, 4], [16.4, 27.8, 12], [17.3, 34.4, 4], [18.0, 49.8, 4], [18.3, 31.5, 4], [18.9, 51.8, 2], [19.3, 49.8, 2], [19.7, 42.0, 4], [22.0, 38.5, 4], [23.8, 44.8, 4], [25.3, 35.0, 16], [27.6, 42.6, 4], [30.0, 37.4, 8], [37.1, 69.5, 8], [305.8, 435.9, 44], [558.6, 794.4, 8]], "BEB_cross_section_Å²": {"10 eV": 0.701, "12 eV": 1.62, "15 eV": 5.52, "20 eV": 17.7, "30 eV": 37.2, "50 eV": 54.6, "70 eV": 59.1, "100 eV": 58.4, "200 eV": 47.2, "500 eV": 28.0, "1000 eV": 17.1}, "its_peak": {"eV": 79, "Å²": 59.4}, "BEB_rate_coefficient_for_Maxwellian_electrons_m³_per_s": {"kT = 2 eV": {"value": 1.2e-15, "with_the_methods'_highest_and_lowest_ionisation_energies": [1.1e-15, 1.5e-15]}, "kT = 3 eV": {"value": 9.3e-15, "with_the_methods'_highest_and_lowest_ionisation_energies": [9.2e-15, 1e-14]}, "kT = 5 eV": {"value": 6.4e-14, "with_the_methods'_highest_and_lowest_ionisation_energies": [6.4e-14, 6.8e-14]}, "kT = 10 eV": {"value": 3.7e-13, "with_the_methods'_highest_and_lowest_ionisation_energies": [3.7e-13, 3.8e-13]}}, "in_ωB97M-V": {"dipole_moment_D": 0.03, "mean_polarisability_Å³": 45.3}, "atoms_in_ωB97X-D3(BJ)_Å": "Mg 0.000 0.000 0.000; C -1.661 0.410 5.198; C -1.761 0.961 3.770; C -1.316 2.435 3.761; C -3.219 0.857 3.285; C -0.882 0.210 2.754; O -0.957 0.649 1.561; C -0.070 -0.873 3.151; C 0.765 -1.610 2.286; C 1.618 -2.780 2.808; C 1.459 -3.038 4.311; C 1.198 -4.040 2.028; C 3.091 -2.449 2.502; O 0.885 -1.381 1.039; H -2.317 0.997 5.861; H -1.984 -0.641 5.254; H -0.636 0.482 5.593; H -0.270 2.533 4.096; H -1.396 2.861 2.751; H -1.950 3.024 4.443; H -3.322 1.263 2.269; H -3.880 1.424 3.960; H -3.557 -0.192 3.276; H -0.089 -1.159 4.195; H 0.421 -3.295 4.574; H 1.765 -2.167 4.910; H 2.098 -3.886 4.605; H 1.818 -4.897 2.337; H 0.144 -4.292 2.225; H 1.321 -3.889 0.946; H 3.237 -2.279 1.426; H 3.737 -3.284 2.817; H 3.412 -1.544 3.043; C -1.593 -2.191 -3.812; C -1.825 -0.669 -3.802; C -3.258 -0.366 -3.327; C -1.635 -0.118 -5.220; C -0.859 -0.063 -2.768; O -1.005 -0.506 -1.583; C 0.099 0.902 -3.142; C 1.019 1.505 -2.259; C 2.035 2.548 -2.756; C 1.929 2.847 -4.256; C 1.792 3.845 -1.961; C 3.442 2.005 -2.444; O 1.090 1.247 -1.014; H -1.742 -2.615 -2.809; H -0.569 -2.432 -4.141; H -2.299 -2.674 -4.508; H -3.444 0.720 -3.303; H -3.987 -0.823 -4.015; H -3.427 -0.768 -2.318; H -2.360 -0.597 -5.898; H -1.806 0.969 -5.263; H -0.627 -0.328 -5.610; H 0.131 1.202 -4.182; H 2.684 3.600 -4.533; H 2.114 1.950 -4.866; H 0.941 3.253 -4.524; H 2.532 4.608 -2.251; H 0.787 4.248 -2.162; H 1.882 3.662 -0.880; H 3.636 1.071 -2.996; H 3.552 1.801 -1.370; H 4.205 2.743 -2.742", "run_times": ["ωB97X-D3(BJ) relaxations of a neutral species, with its vibrations, and its single points in four functionals and with spin–orbit coupling, and its ions at that structure, its Hartree–Fock orbitals and its dipole in small fields, in PySCF (65 atoms): 14,121 s on 60 vCPUs (AMD EPYC).", "ωB97X-D3(BJ) single points of a neutral and its cation, with the neutral's Hartree–Fock orbitals, in PySCF (65 atoms): 186 s on 60 vCPUs (Intel Xeon)."]}